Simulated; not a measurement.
{"formula": "Al2TiO5", "space_group": "Cmcm", "property": "point defect", "of": {"defect": "interstitial H"}, "method": {"name": "HSE06 supercell at one k-point, with the atoms held where r²SCAN left them after a search in PBEsol, and corrected for its size", "program": "VASP 6.6.1, with our DFT code for the band gap and the permittivities, and pydefect 0.10.1 for the correction", "known_error": "This sort of defect wasn't checked systematically, but donors' levels deeper than 0.1 eV were 0.3 eV from measured ones on average, and anion vacancies' 0.5 eV."}, "notes": ["Charges from +1 to −1 were calculated, in a supercell of 96 atoms whose images lie 10.0 Å apart. There, at one mean-value k-point, away from Γ, VASP relaxed ten defect structures with PBEsol, and then, with r²SCAN, the best at each charge that the defect held. A relaxation stops, often at its first step in the second functional, once it is predicted to gain under 4 meV more in the first or 8 meV in the second, and that gain is counted. One that runs out of steps may have up to 50 meV left. The size correction (after Kumagai and Oba) uses a static permittivity of 9 to 24 by axis.", "Only its likeliest places were calculated, so a lower one may have been missed. Only the nearest neighbours are listed, so longer bonds may be left out.", "The remaining notes are on the crystal's structure and ground state.", "In a wide-gap oxide of Ti, V, Nb, Ta, Mo or W, the gap in r²SCAN is typically 0 to 15% below the measured edge of absorption, by our tests."], "caution": "Some of these results are doubtful; see the notes after them.", "structure": {"cell": {"a": 3.592, "b": 9.347, "c": 9.671}, "sites": [["Al", "8f", 0, 0.1405, 0.0557], ["Ti", "4c", 0, 0.8159, 0.25], ["O", "4c", 0, 0.2359, 0.25], ["O", "8f", 0, 0.0445, 0.617], ["O", "8f", 0, 0.3125, 0.5665]], "relaxed_in": "r²SCAN", "starting_structure": "a calculated one from the Materials Project"}, "values": {"host_band_gap_eV": 4.75, "stable_charges": [1, 0, -1], "transition_levels": [{"charges": "+1/0", "above_valence_band_eV": 3.64, "below_conduction_band_eV": 1.11}, {"charges": "0/-1", "above_valence_band_eV": 4.55, "below_conduction_band_eV": 0.2}]}, "ground_state": {"method": "r²SCAN", "program": "our DFT code", "energy_above_hull_meV_per_atom": 23, "magnetic_order": "none"}, "notes_on_the_results": {"notes": ["VASP then ran HSE06 on three of the defect's structures and on the perfect cell, with the atoms held. Those are the states that were stable in r²SCAN or might become so, and the hybrid hasn't tested any other charge. The valence-band top is the perfect cell's highest level, moved by r²SCAN's step from its k-point to the true top, and the gap of 4.8 eV is HSE06's by our DFT code.", "As the Fermi level rises through the gap, the defect's charge goes from +1 to 0, then −1. (+1/0) lies 3.64 eV above the valence-band top and 1.11 eV below the conduction-band bottom. (0/−1) lies 4.55 eV above the valence-band top and 0.20 eV below the conduction-band bottom.", "Counting from the valence-band top, the study from r²SCAN's energies, in the same gap, has (+1/0) at 3.85 eV; (0/−1) at 4.11 eV.", "At a charge of +1, it has 1 O at 1.00 Å. At a charge of 0, with one unpaired electron and 91% of the atoms' spin on one Ti, it has 1 O at 0.99 Å. At a charge of −1, it has 2 Ti at 1.85 Å and 1 O at 2.15 Å.", "At a charge of 0, HSE06 leaves a force of 1.0 eV/Å, net of any in the perfect cell, on an atom, so that state might gain up to some tenths of an eV by relaxing.", "In the study in r²SCAN, the last electron at a charge of −1 is bound hardly more deeply, if at all, than one that traps itself in the perfect crystal, which gains 0.53 eV with its self-interaction avoided. So it may belong or pass to the host, and that charge may not be stable. In such a compound of Ti, HSE06's gap may be too wide as well as too narrow, and the levels' depths err with it."]}, "run_times": {"this_property": ["Our DFT code, r²SCAN single point (16 atoms, 80 k-points): 15 s on 4 vCPUs (Intel Xeon Platinum 8259CL).", "Our DFT code, HSE06 single point with band energies (16 atoms, 48 k-points, bands at 3 k-points): 32 s on 16 vCPUs (AMD EPYC).", "Our DFT code, r²SCAN single point with band energies (16 atoms, 108 k-points, bands at 4 k-points): 4 s on 4 vCPUs (AMD EPYC).", "Our DFT code, r²SCAN DFPT Γ-point phonons, permittivity and Born charges with their ground state (16 atoms, 80 k-points, further k-points of its own for the field's response): 14 s on 16 vCPUs (AMD EPYC).", "pydefect, finite-size charge corrections, 12 runs: 2 to 3 s each on 4 vCPUs, summing to 31 s.", "Its runs, timed or not, include those on the perfect crystal, and the semilocal search for the defect's structures."]}}